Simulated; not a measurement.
{"formula": "Tl3NbF8", "space_group": "P6_3mc", "property": "relaxed structure and formation energy", "method": {"name": "r²SCAN", "program": "our DFT code", "known_error": "On oxides and halides in our tests, it missed measured formation enthalpies by 0.07 eV per atom and volumes by 1% on average. Its competing phases and elements may have used any of our builds. Put on one zero, their energies agreed within 0.13 meV per atom in nine of ten, but about one magnetic run in fifty ended in another state."}, "notes": ["A learned potential took the relaxation's first steps, and DFT finished it. No distortion of lower symmetry was looked for, except any that an order of spins or orbitals brings, so the crystal may be unstable against one.", "The values with spin–orbit coupling rest on a further run, with no atom moved. All the others leave it out. In our tests on six compounds, our DFT code and VASP differed by 0.01 eV per atom on average in the coupling's effect on the formation energy.", "The hull is built from a list of measured and predicted phases of these elements, in the same method. Most of those were relaxed by a learned potential and then loosely by DFT, which in a few left the potential's cell as it was.", "In our tests the cohesive energies of 22 transition metals missed by 0.4 eV per atom on average, and a compound carries its elements' errors in proportion.", "Without spin–orbit coupling, which lowers free atoms of Tl, Pb, Bi and Po, the cohesive energy is too high.", "A label such as F1 counts that element's sites, in the structure's order.", "The formation energy is relative to hcp Tl, bcc Nb and F₂ molecules.", "Our list of phases has no other structure of this formula, so none was compared.", "The gap of a halide in r²SCAN is typically 25 to 35% too narrow, by our tests."], "values": {"formation_energy_eV_per_atom": -2.725, "energy_above_hull_meV_per_atom": 0, "cohesive_energy_eV_per_atom": 4.37, "band_gap_eV": 3.47, "gap_is_direct": false, "least_direct_gap_eV": 3.53, "density_g_per_cm3": 6.88, "volume_Å3_per_atom": 17.26, "magnetic_order": "none", "formation_energy_with_spin_orbit_eV_per_atom": -2.675, "band_gap_with_spin_orbit_eV": 3.43, "least_direct_gap_with_spin_orbit_eV": 3.5, "dimensions_of_bonding": 3, "is_polar": true, "nearest_neighbours_Å": {"Nb–F": 1.95, "Tl–F": 2.76}, "neighbours": {"Tl": "8 F at 2.76 to 3.03 Å [2 more F at 3.39 Å]", "Nb": "7 F (1 at 1.95, 3 at 1.96 and 3 at 1.97 Å)", "F1": "6 Tl (3 at 2.76 and 3 at 2.84 Å)", "F2": "1 Nb at 1.95 Å and 3 Tl at 2.99 Å", "F3": "1 Nb at 1.97 Å and 3 Tl (2 at 2.77 and 1 at 2.90 Å)", "F4": "1 Nb at 1.96 Å and 2 Tl at 3.03 Å"}, "shortest_distances_of_other_pairs_Å": {"Tl–Tl": 3.95}, "lowest_mixture_of_other_formulas": [{"formula": "Tl2NbF7", "space_group": "P2_1/c", "share_of_atoms": 0.833, "formation_energy_eV_per_atom": -2.884, "structure_is_by_analogy": true}, {"formula": "TlF", "space_group": "Pbcm", "share_of_atoms": 0.167, "formation_energy_eV_per_atom": -1.882, "structure_is_from": "the Materials Project"}], "energy_above_that_mixture_meV_per_atom": -8}, "structure": {"cell": {"a": 8.563, "c": 6.523}, "sites": [["Tl", "6c", 0.1538, 0.8462, 0], ["Nb", "2b", "1/3", "2/3", 0.4943], ["F", "2a", 0, 0, 0.2605], ["F", "2b", "1/3", "2/3", 0.7928], ["F", "6c", 0.2045, 0.7955, 0.5706], ["F", "6c", 0.4344, 0.5656, 0.3012]], "relaxed_in": "r²SCAN", "before_relaxation": {"source": "a guess, made by putting other elements into another crystal's structure, and relaxing or resizing it with learned potentials", "space_group": "P6_3mc", "cell": {"a": 8.546, "c": 6.563}, "sites": [["Tl", "6c", 0.1541, 0.8459, 0], ["Nb", "2b", "1/3", "2/3", 0.4992], ["F", "2a", 0, 0, 0.2619], ["F", "2b", "1/3", "2/3", 0.7957], ["F", "6c", 0.204, 0.796, 0.5759], ["F", "6c", 0.4348, 0.5652, 0.3072]]}}, "notes_on_the_results": {"notes": ["Through its 8 F, Tl shares faces with 2 Tl, edges with 6 Tl and 2 Nb, and corners with 2 Tl and 2 Nb. Through its 7 F, Nb shares edges with 6 Tl, and corners with 6 Tl.", "The relaxed crystal is itself among the listed phases, one built by analogy with a form of K₃TaF₈.", "No moments survive from a start with parallel spins.", "The band gap is indirect, from Γ to K. The least direct gap lies at K."]}, "run_times": {"relaxation_and_ground_state": ["The learned potential PET-MAD, first guess at the structure, which DFT may not use (24 atoms): 26 s on 4 vCPUs (AMD EPYC).", "Our DFT code, r²SCAN single point, 2 runs (24 atoms): 12 s (3×3×3 k-mesh) and 38 s (36 k-points, spin-polarised) on 4 vCPUs (Intel Xeon).", "Our DFT code, r²SCAN relaxation, 2 runs (24 atoms): 8 s (150 k-points, 2 steps) and 9 s (36 k-points, 7 steps) on 16 vCPUs (AMD EPYC).", "Our DFT code, r²SCAN single point with band energies (24 atoms, 36 k-points, bands at 44 k-points): 8 s on 16 vCPUs (AMD EPYC).", "Our DFT code, r²SCAN single point with band energies (24 atoms, 36 k-points, bands at 13 k-points): 29 s on 4 vCPUs (Intel Xeon).", "Our DFT code, r²SCAN+SOC single point with band energies (24 atoms, 3×3×3 k-mesh, bands at 10 k-points): 29 s on 16 vCPUs (Intel Xeon).", "Together these used 21 vCPU-minutes."]}}